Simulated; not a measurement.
{"formula": "LaYMg4", "space_group": "F-43m", "property": "electric field gradients and quadrupole couplings", "method": {"name": "r²SCAN", "program": "dft", "known_error": "In our tests on 74 crystals, 83 quadrupole couplings of various elements lay typically 10% from the measured ones, and within 25% four times in five, though small ones can be far off."}, "notes": ["The gradients are for atoms at rest. Vzz is the tensor's principal value of largest size. A coupling is the size of eQVzz/h, for the isotope's tabulated quadrupole moment Q (Stone, IAEA, INDC(NDS)-0833, 2021)."], "values": {"sites": {"La": {"Vzz_1e21_V_per_m2": 0.0}, "Y": {"Vzz_1e21_V_per_m2": 0.0}, "Mg": {"Vzz_1e21_V_per_m2": 0.63, "asymmetry": 0.0, "Vzz_axis": "along ⟨111⟩", "isotope": "25Mg", "quadrupole_coupling_size_MHz": 3.03, "highest_NQR_line_MHz": 0.908}}}, "structure": {"cell": {"a": 8.669}, "sites": [["La", "4a", 0, 0, 0], ["Y", "4c", 0.25, 0.25, 0.25], ["Mg", "16e", 0.6246, 0.6246, 0.6246]], "relaxed_in": "r²SCAN", "starting_structure": "a calculated one from the Materials Project"}, "ground_state": {"method": "r²SCAN", "program": "dft", "energy_above_hull_meV_per_atom": 15, "magnetic_order": "none"}, "notes_on_the_results": {"notes": ["Among the atoms of Mg, Vzz lies along 4 different directions."]}, "run_times": {"this_property": ["r²SCAN single point with electric field gradients, 2 runs (6 atoms): 12 s (11×11×11 k-mesh) and 20 s (14×14×14 k-mesh) on 4 vCPUs (AMD EPYC)."]}}